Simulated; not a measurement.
{"molecule": "NbCl5(NMe3)", "what": "How pentachloro(trimethylamine)niobium ionises, takes up an electron and breaks into ions, in the gas", "formula": "C3H9Cl5NNb", "ligands": {"NMe3": "trimethylamine"}, "about": "Each species is calculated as one molecule in vacuum, in its lowest form found. Molecules are chosen to fill series, and some have never been made.", "series": ["The ions of MCl5(NMe3), in the gas", "The ions of NbCl5L (L neutral), in the gas", "Ions by the loss of Cl from MCl5(NMe3), in the gas", "Ions by the loss of Cl from NbCl5L (L neutral), in the gas", "Ions by the loss of NMe3 from MCl5(NMe3), in the gas", "Ions by the loss of L from NbCl5L (L neutral), in the gas"], "method": {"program": "PySCF 2.15.1, with density fitting. Our own code converges most of its orbitals, by direct minimisation, moves the atoms, and does some of its sums in a faster order.", "structures": "Relaxed in ωB97X-D3(BJ) and def2-TZVP (def2-SVP on C and H past 12 atoms), with core potentials beyond Kr, and with diffuse s and p functions for an anion. Differences of its forces gave the harmonic vibrations. Hirshfeld's charges and spins rest on spherical, spin-restricted Hartree–Fock atoms in their ground configurations, with fractional fillings.", "search": "A neutral's shapes, conformers and spins were searched with the learned potential OrbMol-v2, and then with DFT. Each ion was relaxed in its likely spins, first in def2-SVP, from the neutral's structure, from forms that the potential proposed and, with up to 8 atoms, from stretched and bent ones. It's the lowest form that any start reached, even if its bonds changed. Other isomers weren't searched for, and may lie lower.", "energies": "Differences of single points on those structures, with all electrons and scalar relativity (X2C), in x2c-TZVPPall with diffuse s, p and d functions (on H, x2c-TZVPall with a diffuse s). Each electronic state is the lowest found in ωB97X-D3(BJ), and the other methods start from it. Open shells are unrestricted, and so is a singlet where that was found to lower it. The main method is ωB97M-V, whose VV10 term is added after convergence, and B2GP-PLYP is a double hybrid. Each species has the spin that is lowest in ωB97M-V, unless all three other functionals put another lower. PBE0, and r²SCAN more so, tend to spread a hole or an extra electron too widely, which makes such ions too stable. An anion counts only if it holds its electron, in ωB97M-V and at its own structure, since the energy of one that doesn't depends on the basis.", "shared_terms": "Every method's value includes the same spin–orbit shift, from two-component X2C with Boettger's screening, in a split-valence basis, with 30% exact and 70% non-collinear Slater exchange, whose spin part is scaled where a transition metal's spin would otherwise change. In tests that scaling itself lowered a state by up to 0.14 eV (2% of an ionisation energy), and which states had it isn't recorded. The shift can also miss much of a degenerate level's lowering, which matters most in small radicals of heavy metals. Adiabatic values and thresholds are for 0 K, with the same unscaled zero-point energies. Vertical ones have none. An affinity is positive where the anion lies below the neutral.", "neutrals_whose_search_was_refined_in_PBE0-D3(BJ)_in_dft": ["NbCl5(NMe3)", "NbCl5", "NMe3"]}, "checks_against_measurements": ["On 24 measured vertical ionisation energies of transition metals' compounds (d⁰ and d¹⁰ halides and oxides, metallocenes and two carbonyls), ωB97M-V is off by a mean of 0.22 eV (2.3%), which passes the limit of 5% that was set beforehand, as do its trends. It had no case like this one, so this counts as unchecked.", "On 23 measured adiabatic ionisation energies of transition metals' compounds (small oxides, carbonyls, Cp compounds and three monofluorides), ωB97M-V is off by a mean of 0.22 eV (2.9%), which passes the limit of 5% that was set beforehand, as do its trends. It had no case like this one, so this counts as unchecked.", "On 36 measured adiabatic electron affinities of transition metals' compounds (mostly oxides and carbonyls, with only two halides), ωB97M-V is off by a mean of 0.20 eV (9.8%), which passes the limit of 12% that was set beforehand, as do its trends. It had no case like this one, so this counts as unchecked.", "On 14 measured vertical detachment energies (two thirds of them of metal halides' closed-shell anions), ωB97M-V is off by a mean of 0.13 eV (2.7%), but that is too few to judge. It gave no value for 1 more. Its mean signed error is -2.0%, and its largest is 0.22 eV. Its differences between related molecules are 17% off, and 5 of the 5 that are clearly not zero have the right sign. The other methods' mean errors are PBE0-D3(BJ) 11.1% on 14, r²SCAN-D4 15.0% on 14, B2GP-PLYP-D3(BJ) 5.4% on 14, CCSD(T) 1.2% on 14.", "On 16 measured thresholds of dissociative ionisation (of halomethanes, three hydrides and three carbonyls), ωB97M-V is off by a mean of 0.25 eV (2.1%), which passes the limit of 3% that was set beforehand, as do its trends. It had no case like this one, so this counts as unchecked.", "Vertical affinities and the other thresholds have no check of their own."], "check_of_the_search": "120 of these molecules, of up to 25 atoms, were drawn at random and calculated again from other starts, with twice the search. Of 63 main-group ones, 59 kept their ionisation energies and adiabatic affinity within 0.05 eV (about 0.5% of an ionisation energy), and in 1 a value changed by over 0.2 eV or only one search found the ion. Of 57 with a transition metal, 54 kept their ionisation energies and adiabatic affinity within 0.05 eV (about 0.5% of an ionisation energy), and in none a value changed by over 0.2 eV or only one search found the ion.", "check_in_a_second_code": "Psi4 1.11 repeated ωB97M-V's single points for 56 small molecules drawn at random, from its own first guess and with no search for the electronic state. Of 99 adiabatic ionisation energies and affinities, 88 agree within 0.02 eV (about 0.2% of an ionisation energy, or 1% of an affinity), and 9 differ by over 0.1 eV. In 8 of those Psi4's total energies are the higher, as they would be if it stopped in a higher state. The median difference is 0.3 meV. ", "doubts": ["Some of these results are doubtful; see the notes after them."], "ionisation": {"vertical_ionisation_energy": {"eV": {"ωB97M-V": 10.5, "PBE0-D3(BJ)": 10.04, "r²SCAN-D4": 9.72, "B2GP-PLYP-D3(BJ)": 10.35}, "agreement": "They agree on its sign, and span 0.78 eV (7% of ωB97M-V's).", "of_which_eV": {"spin–orbit": 0.0}}, "adiabatic_ionisation_energy": {"the_ion_is": "loosely held pieces", "eV": {"ωB97M-V": 8.28, "PBE0-D3(BJ)": 8.04, "r²SCAN-D4": 7.94, "B2GP-PLYP-D3(BJ)": 8.34}, "agreement": "They agree on its sign, and span 0.40 eV (5% of ωB97M-V's).", "of_which_eV": {"zero-point": -0.14, "spin–orbit": 0.0}}, "the_ion's_relaxation_from_the_neutral's_structure_in_ωB97M-V_eV": -2.09, "the_orbital_that_is_emptied_in_ωB97M-V": {"percent_on": {"Cl 3p": 100}, "rms_radius_Å": 2.2, "without_that_electron_it_is_a": "doublet"}, "notes": ["NbCl5(NMe3)⁺ has 1 stretched or broken Nb–N bond (5.00 Å). Without the long bond, its pieces are NbCl5 (Hirshfeld charge +0.12) and C3H9N (Hirshfeld charge +0.89).", "A spectrum is unlikely to show the adiabatic value, since that form is so unlike the neutral, and a barrier may lie between them.", "In the search's def2-SVP, the lowest form with the neutral's bonds is a doublet 1.1 eV higher, which may not be a minimum."]}, "attachment": {"vertical_electron_affinity": {"eV": {"ωB97M-V": 2.74, "PBE0-D3(BJ)": 2.49, "r²SCAN-D4": 2.24, "B2GP-PLYP-D3(BJ)": 2.36}, "agreement": "They agree on its sign, and span 0.50 eV (18% of ωB97M-V's).", "of_which_eV": {"spin–orbit": 0.03}}, "adiabatic_electron_affinity": {"eV": {"ωB97M-V": 3.16, "PBE0-D3(BJ)": 2.86, "r²SCAN-D4": 2.67, "B2GP-PLYP-D3(BJ)": 2.76}, "agreement": "They agree on its sign, and span 0.49 eV (16% of ωB97M-V's).", "of_which_eV": {"zero-point": 0.05, "spin–orbit": 0.01}}, "anion's_vertical_detachment_energy": {"eV": {"ωB97M-V": 3.37, "PBE0-D3(BJ)": 3.06, "r²SCAN-D4": 2.77, "B2GP-PLYP-D3(BJ)": 2.93}, "agreement": "They agree on its sign, and span 0.60 eV (18% of ωB97M-V's).", "of_which_eV": {"spin–orbit": 0.01}}, "the_ion's_relaxation_from_the_neutral's_structure_in_ωB97M-V_eV": -0.39, "the_extra_electron's_orbital_in_the_relaxed_anion_in_ωB97M-V": {"percent_on": {"Nb 4d": 70, "Cl 3p": 25, "beyond the free atoms' filled and partly filled shells": 6}, "rms_radius_Å": 1.6, "without_that_electron_it_is_a": "singlet"}}, "breaking": {"a_threshold_is": "The least energy that an electron has to bring, for two parts at rest in their lowest forms. An ion can appear later than that, since no barrier or rate of breaking is calculated, and attachment happens only at the molecule's resonances, which aren't calculated either. A negative threshold means that the step gives out energy. To break a bond into neutrals or an ion pair, an electron usually has to excite the molecule first, which can take several eV more than the energy given. Only the breaks that are listed were calculated, and another, such as one within a ligand or the loss of H2 or HX, may need less.", "breaks": [{"parts": [{"species": "NbCl4(NMe3)", "name": "tetrachloro(trimethylamine)niobium", "spins": {"NbCl4(NMe3)": "doublet", "NbCl4(NMe3)⁺": "singlet", "NbCl4(NMe3)⁻": "triplet"}, "in_ωB97M-V_eV": {"adiabatic ionisation energy": 7.35, "adiabatic electron affinity": 2.38}}, {"species": "Cl", "name": "chlorine atom", "spins": {"Cl": "doublet", "Cl⁺": "triplet", "Cl⁻": "singlet"}, "in_ωB97M-V_eV": {"adiabatic ionisation energy": 12.99, "adiabatic electron affinity": 3.59}}], "thresholds": [{"bond dissociation energy at 0 K": "NbCl5(NMe3) → NbCl4(NMe3) + Cl", "eV": {"ωB97M-V": 2.56, "PBE0-D3(BJ)": 2.72, "r²SCAN-D4": 2.98, "B2GP-PLYP-D3(BJ)": 2.87}, "agreement": "They agree on its sign, and span 0.42 eV (16% of ωB97M-V's).", "of_which_eV": {"zero-point": -0.07, "spin–orbit": -0.05}}, {"dissociative ionisation": "e⁻ + NbCl5(NMe3) → NbCl4(NMe3)⁺ + Cl + 2 e⁻", "eV": {"ωB97M-V": 9.91, "PBE0-D3(BJ)": 9.86, "r²SCAN-D4": 9.93, "B2GP-PLYP-D3(BJ)": 9.86}, "agreement": "They agree on its sign, and span 0.07 eV (1% of ωB97M-V's).", "of_which_eV": {"zero-point": -0.04, "spin–orbit": -0.04}, "dissociation_energy_of_NbCl5(NMe3)⁺_into_these_in_ωB97M-V_eV": 1.63}, {"dissociative ionisation": "e⁻ + NbCl5(NMe3) → NbCl4(NMe3) + Cl⁺ + 2 e⁻", "eV": {"ωB97M-V": 15.55, "PBE0-D3(BJ)": 15.69, "r²SCAN-D4": 16.0, "B2GP-PLYP-D3(BJ)": 15.76}, "agreement": "They agree on its sign, and span 0.45 eV (3% of ωB97M-V's).", "of_which_eV": {"zero-point": -0.07, "spin–orbit": -0.02}, "dissociation_energy_of_NbCl5(NMe3)⁺_into_these_in_ωB97M-V_eV": 7.27}, {"dissociative attachment": "e⁻ + NbCl5(NMe3) → NbCl4(NMe3)⁻ + Cl", "eV": {"ωB97M-V": 0.18, "PBE0-D3(BJ)": 0.51, "r²SCAN-D4": 0.87, "B2GP-PLYP-D3(BJ)": 0.73}, "agreement": "They agree on its sign, and span 0.69 eV (383% of ωB97M-V's).", "of_which_eV": {"zero-point": -0.1, "spin–orbit": -0.04}, "dissociation_energy_of_NbCl5(NMe3)⁻_into_these_in_ωB97M-V_eV": 3.34}, {"dissociative attachment": "e⁻ + NbCl5(NMe3) → NbCl4(NMe3) + Cl⁻", "eV": {"ωB97M-V": -1.02, "PBE0-D3(BJ)": -0.8, "r²SCAN-D4": -0.59, "B2GP-PLYP-D3(BJ)": -0.64}, "agreement": "They agree on its sign, and span 0.43 eV (42% of ωB97M-V's).", "of_which_eV": {"zero-point": -0.07, "spin–orbit": -0.01}, "dissociation_energy_of_NbCl5(NMe3)⁻_into_these_in_ωB97M-V_eV": 2.13}, {"ion pair": "e⁻ + NbCl5(NMe3) → NbCl4(NMe3)⁺ + Cl⁻ + e⁻", "eV": {"ωB97M-V": 6.33, "PBE0-D3(BJ)": 6.34, "r²SCAN-D4": 6.36, "B2GP-PLYP-D3(BJ)": 6.36}, "agreement": "They agree on its sign, and span 0.03 eV (0% of ωB97M-V's).", "of_which_eV": {"zero-point": -0.04, "spin–orbit": 0.0}}]}, {"parts": [{"species": "NbCl5", "name": "niobium pentachloride", "spins": {"NbCl5": "singlet", "NbCl5⁺": "doublet", "NbCl5⁻": "doublet"}, "in_ωB97M-V_eV": {"adiabatic ionisation energy": 10.2, "adiabatic electron affinity": 3.42}}, {"species": "NMe3", "name": "trimethylamine", "spins": {"NMe3": "singlet", "NMe3⁺": "doublet"}, "in_ωB97M-V_eV": {"adiabatic ionisation energy": 7.72}, "notes": ["No form of NMe3⁻ was found that holds its electron and lies less than 1 eV above NMe3, in ωB97X-D3(BJ) and without zero-point energy."]}], "thresholds": [{"bond dissociation energy at 0 K": "NbCl5(NMe3) → NbCl5 + NMe3", "eV": {"ωB97M-V": 0.97, "PBE0-D3(BJ)": 0.89, "r²SCAN-D4": 0.86, "B2GP-PLYP-D3(BJ)": 1.06}, "agreement": "They agree on its sign, and span 0.20 eV (21% of ωB97M-V's).", "of_which_eV": {"zero-point": -0.12, "spin–orbit": 0.0}}, {"dissociative ionisation": "e⁻ + NbCl5(NMe3) → NbCl5⁺ + NMe3 + 2 e⁻", "eV": {"ωB97M-V": 11.17, "PBE0-D3(BJ)": 10.93, "r²SCAN-D4": 10.87, "B2GP-PLYP-D3(BJ)": 11.21}, "agreement": "They agree on its sign, and span 0.34 eV (3% of ωB97M-V's).", "of_which_eV": {"zero-point": -0.12, "spin–orbit": 0.0}, "dissociation_energy_of_NbCl5(NMe3)⁺_into_these_in_ωB97M-V_eV": 2.89}, {"dissociative ionisation": "e⁻ + NbCl5(NMe3) → NbCl5 + NMe3⁺ + 2 e⁻", "eV": {"ωB97M-V": 8.69, "PBE0-D3(BJ)": 8.45, "r²SCAN-D4": 8.32, "B2GP-PLYP-D3(BJ)": 8.77}, "agreement": "They agree on its sign, and span 0.45 eV (5% of ωB97M-V's).", "of_which_eV": {"zero-point": -0.17, "spin–orbit": 0.0}, "dissociation_energy_of_NbCl5(NMe3)⁺_into_these_in_ωB97M-V_eV": 0.42}, {"dissociative attachment": "e⁻ + NbCl5(NMe3) → NbCl5⁻ + NMe3", "eV": {"ωB97M-V": -2.45, "PBE0-D3(BJ)": -2.27, "r²SCAN-D4": -2.1, "B2GP-PLYP-D3(BJ)": -2.01}, "agreement": "They agree on its sign, and span 0.44 eV (18% of ωB97M-V's).", "of_which_eV": {"zero-point": -0.15, "spin–orbit": -0.01}, "dissociation_energy_of_NbCl5(NMe3)⁻_into_these_in_ωB97M-V_eV": 0.71}, {"ion pair": "e⁻ + NbCl5(NMe3) → NbCl5⁻ + NMe3⁺ + e⁻", "eV": {"ωB97M-V": 5.28, "PBE0-D3(BJ)": 5.29, "r²SCAN-D4": 5.37, "B2GP-PLYP-D3(BJ)": 5.69}, "agreement": "They agree on its sign, and span 0.41 eV (8% of ωB97M-V's).", "of_which_eV": {"zero-point": -0.2, "spin–orbit": -0.01}}]}], "notes": ["In ωB97M-V the lowest dissociative ionisation here is e⁻ + NbCl5(NMe3) → NbCl5 + NMe3⁺ + 2 e⁻, at 8.69 eV. It's the lowest in the other methods too.", "In ωB97M-V the lowest dissociative attachment here is e⁻ + NbCl5(NMe3) → NbCl5⁻ + NMe3, at -2.45 eV. It's the lowest in the other methods too."]}, "structures": [{"species": "NbCl5(NMe3)", "spin": "singlet", "in_ωB97X-D3(BJ)": {"parts": [{"part": "Nb", "count": 1, "Hirshfeld_charge_e": 0.72}, {"part": "Cl", "count": 4, "distances_Å": {"Nb–Cl": 2.314}, "Hirshfeld_charge_e": -0.19}, {"part": "Cl", "count": 1, "distances_Å": {"Nb–Cl": 2.253}, "Hirshfeld_charge_e": -0.13}, {"part": "NMe3", "count": 1, "distances_Å": {"Nb–N": 2.491}, "Hirshfeld_charge_e": 0.16}], "angles_degrees": {"Cl–Nb–Cl": [88, 90, 92, 94, 95, 96, 169, 170], "Cl–Nb–N": [81, 83, 86, 89, 175]}, "zero_point_energy_eV": 3.607, "atoms_Å": "Nb 0.000 0.000 0.000; Cl 2.089 0.922 -0.378; Cl 1.006 -2.083 -0.126; Cl -2.054 -1.063 -0.055; Cl 0.079 0.166 2.246; Cl -0.981 2.082 -0.287; C -1.637 0.208 -2.913; N -0.237 -0.030 -2.479; C 0.178 -1.338 -3.038; C 0.595 1.020 -3.117; H -2.280 -0.607 -2.569; H -2.002 1.154 -2.498; H -1.672 0.256 -4.015; H -0.429 -2.138 -2.596; H 1.233 -1.523 -2.807; H 0.038 -1.335 -4.133; H 0.349 1.999 -2.688; H 1.655 0.811 -2.948; H 0.397 1.035 -4.202"}}, {"species": "NbCl5(NMe3)⁺", "spin": "doublet", "⟨S²⟩_in_ωB97M-V": 0.75, "starts_relaxed": {"by the learned potential": 20, "by DFT": 3}, "in_ωB97X-D3(BJ)": {"parts": [{"part": "Nb", "count": 1, "Hirshfeld_charge_e": 0.75, "Hirshfeld_spin": 0.0}, {"part": "Cl", "count": 1, "distances_Å": {"Nb–Cl": 2.376}, "Hirshfeld_charge_e": -0.24, "Hirshfeld_spin": 0.0}, {"part": "Cl", "count": 2, "distances_Å": {"Nb–Cl": 2.228}, "Hirshfeld_charge_e": -0.07, "Hirshfeld_spin": 0.0}, {"part": "Cl", "count": 1, "distances_Å": {"Nb–Cl": 2.294}, "Hirshfeld_charge_e": -0.16, "Hirshfeld_spin": 0.0}, {"part": "Cl", "count": 1, "distances_Å": {"Nb–Cl": 2.258}, "Hirshfeld_charge_e": -0.1, "Hirshfeld_spin": 0.0}, {"part": "NMe3", "count": 1, "distances_Å": {"Nb–N": 4.998}, "Hirshfeld_charge_e": 0.89, "Hirshfeld_spin": 0.99}], "angles_degrees": {"Cl–Nb–Cl": [85, 88, 90, 93, 94, 116, 122, 174], "Cl–Nb–N": [32, 53, 106, 107, 142]}, "zero_point_energy_eV": 3.464, "atoms_Å": "Nb 0.000 0.000 0.000; Cl -1.324 0.797 -1.805; Cl -1.599 -1.467 0.504; Cl -0.149 1.991 0.987; Cl 1.585 -0.431 -1.601; Cl 1.428 -0.821 1.544; C 0.714 1.641 -4.619; N -0.428 0.809 -4.913; C -0.288 -0.627 -4.918; C -1.709 1.415 -5.192; H 1.628 1.036 -4.583; H 0.792 2.432 -5.383; H 0.541 2.116 -3.638; H 0.075 -0.939 -3.923; H -1.247 -1.105 -5.145; H 0.475 -0.908 -5.664; H -1.681 2.487 -4.966; H -1.940 1.259 -6.263; H -2.483 0.911 -4.594"}}, {"species": "NbCl5(NMe3)⁻", "spin": "doublet", "⟨S²⟩_in_ωB97M-V": 0.75, "starts_relaxed": {"by the learned potential": 20, "by DFT": 2}, "in_ωB97X-D3(BJ)": {"parts": [{"part": "Nb", "count": 1, "Hirshfeld_charge_e": 0.57, "Hirshfeld_spin": 0.81}, {"part": "Cl", "count": 2, "distances_Å": {"Nb–Cl": 2.37}, "Hirshfeld_charge_e": -0.27, "Hirshfeld_spin": 0.0}, {"part": "Cl", "count": 2, "distances_Å": {"Nb–Cl": 2.425}, "Hirshfeld_charge_e": -0.36, "Hirshfeld_spin": 0.06}, {"part": "Cl", "count": 1, "distances_Å": {"Nb–Cl": 2.343}, "Hirshfeld_charge_e": -0.32, "Hirshfeld_spin": 0.06}, {"part": "NMe3", "count": 1, "distances_Å": {"Nb–N": 2.493}, "Hirshfeld_charge_e": -0.02, "Hirshfeld_spin": 0.02}], "angles_degrees": {"Cl–Nb–Cl": [88, 90, 92, 93, 95, 96, 169, 176], "Cl–Nb–N": [83, 84, 86, 92, 175]}, "zero_point_energy_eV": 3.561, "atoms_Å": "Nb 0.000 0.000 0.000; Cl 1.789 -1.534 -0.252; Cl 1.621 1.802 -0.079; Cl 0.054 -0.032 2.342; Cl -1.676 -1.743 -0.075; Cl -1.693 1.642 -0.196; C 0.978 0.674 -3.064; N -0.088 -0.162 -2.486; C 0.100 -1.553 -2.947; C -1.391 0.293 -3.006; H 1.950 0.346 -2.673; H 0.971 0.595 -4.169; H 0.830 1.718 -2.763; H 1.096 -1.907 -2.665; H -0.649 -2.198 -2.471; H -0.010 -1.596 -4.048; H -1.533 1.355 -2.784; H -1.432 0.135 -4.101; H -2.195 -0.276 -2.519"}}], "notes_on_the_results": {"doubts": ["ωB97M-V lies 0.32 eV outside the other functionals' range for e⁻ + NbCl5(NMe3) → NbCl4(NMe3)⁻ + Cl (and over 0.3 eV for the anion's vertical detachment energy), so the main value is unsure. In smaller compounds of transition metals where it did so, CCSD(T) usually lay towards the others."]}, "run_times": ["ωB97X-D3(BJ) relaxations of a neutral species, with its vibrations, and its single points in four functionals and with spin–orbit coupling, and its ions at that structure, its Hartree–Fock orbitals and its dipole in small fields, in PySCF, 2 runs (18 to 19 atoms): 1,959 to 3,179 s each on 16 vCPUs (AMD EPYC, Intel Xeon).", "search over the ions' shapes, conformers and spins, with the learned potential OrbMol-v2, 4 runs (6 to 19 atoms): 20 to 99 s each on 4 vCPUs (AMD EPYC).", "ωB97X-D3(BJ) relaxations of a cation, with its vibrations, and its single points in four functionals and with spin–orbit coupling, in PySCF, 2 runs (18 to 19 atoms): 879 to 4,849 s each on 16 vCPUs (AMD EPYC).", "ωB97X-D3(BJ) relaxations of an anion, with its vibrations, and its single points in four functionals and with spin–orbit coupling, in PySCF, 2 runs (18 to 19 atoms): 2,102 to 2,896 s each on 16 vCPUs (AMD EPYC).", "search over shapes, conformers and spins, with the learned potential OrbMol-v2 (18 atoms): 78 s on 4 vCPUs (AMD EPYC).", "ωB97X-D3(BJ) relaxations of a neutral species, with its vibrations, and its single points in four functionals and with spin–orbit coupling, and its ions at that structure, its Hartree–Fock orbitals and its dipole in small fields, in PySCF, 2 runs (1 to 13 atoms): 20 to 304 s each on 4 vCPUs (AMD EPYC).", "ωB97X-D3(BJ) relaxations of a cation, with its vibrations, and its single points in four functionals and with spin–orbit coupling, in PySCF, 2 runs (1 to 13 atoms): 14 to 242 s each on 4 vCPUs (AMD EPYC).", "ωB97X-D3(BJ) relaxations of an anion, with its vibrations, and its single points in four functionals and with spin–orbit coupling, in PySCF (1 atoms): 13 s on 4 vCPUs (AMD EPYC).", "ωB97X-D3(BJ) relaxations of a neutral species, with its vibrations, and its single points in four functionals and with spin–orbit coupling, and its ions at that structure, its Hartree–Fock orbitals and its dipole in small fields, in PySCF (6 atoms): 851 s on 8 vCPUs (AMD EPYC).", "ωB97X-D3(BJ) relaxations of a cation, with its vibrations, and its single points in four functionals and with spin–orbit coupling, in PySCF (6 atoms): 815 s on 8 vCPUs (AMD EPYC).", "ωB97X-D3(BJ) relaxations of an anion, with its vibrations, and its single points in four functionals and with spin–orbit coupling, in PySCF (6 atoms): 1,328 s on 8 vCPUs (AMD EPYC).", "ωB97X-D3(BJ) relaxations of an anion, in PySCF (13 atoms): 129 s on 4 vCPUs (AMD EPYC)."]}